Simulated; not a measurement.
{"formula": "LaBi2Cu2O4Te2", "space_group": "I4/mmm", "property": "electric field gradients and quadrupole couplings", "method": {"name": "r²SCAN+rVV10", "program": "dft", "known_error": "In our tests on 74 crystals, 83 quadrupole couplings of various elements lay typically 10% from the measured ones, and within 25% four times in five, though small ones can be far off."}, "notes": ["The gradients are for atoms at rest. Vzz is the tensor's principal value of largest size. A coupling is the size of eQVzz/h, for the isotope's tabulated quadrupole moment Q (Stone, IAEA, INDC(NDS)-0833, 2021, and for Bi arXiv:2503.19488). The gradients are calculated with harder PAW data than usual, which can change the gradients at elements other than Bi by about a tenth.", "Spin–orbit coupling is left out, which can move the gradients at and beside Bi and Te. In our tests it moved some heavy elements' by next to nothing, and Bi's in Bi₂Se₃ by over half."], "caution": "Some of these results are doubtful; see the notes after them.", "structure": {"cell": {"a": 3.977, "c": 26.357}, "sites": [["La", "2a", 0, 0, 0], ["Bi", "4e", 0, 0, 0.4029], ["Cu", "4d", 0, 0.5, 0.25], ["O", "8g", 0, 0.5, 0.0572], ["Te", "4e", 0, 0, 0.1865]], "relaxed_in": "r²SCAN+rVV10", "starting_structure": "a calculated one from the Open Quantum Materials Database"}, "values": {"sites": {"La": {"Vzz_1e21_V_per_m2": -11.5, "asymmetry": 0.0, "isotope": "139La", "quadrupole_coupling_size_MHz": 57.2, "highest_NQR_line_MHz": 12.3}, "Bi": {"Vzz_1e21_V_per_m2": -21.5, "asymmetry": 0.0, "Vzz_axis": "along c", "isotope": "209Bi", "quadrupole_coupling_size_MHz": 219, "highest_NQR_line_MHz": 36.5}, "Cu": {"Vzz_1e21_V_per_m2": 0.8, "asymmetry": 0.0, "isotope": "63Cu", "quadrupole_coupling_size_MHz": 4.23, "highest_NQR_line_MHz": 2.12}, "O": {"Vzz_1e21_V_per_m2": 7.81, "asymmetry": 0.83, "isotope": "17O", "quadrupole_coupling_size_MHz": 4.84, "highest_NQR_line_MHz": 1.31}, "Te": {"Vzz_1e21_V_per_m2": -9.61, "asymmetry": 0.0}}}, "ground_state": {"method": "r²SCAN+rVV10", "program": "dft", "energy_above_hull_meV_per_atom": 0, "magnetic_order": "none"}, "notes_on_the_results": {"notes": ["By Löwdin's projections, Bi's p orbital along the axis of Vzz holds 0.70 electrons, and the two across it 0.56 each on average. These counts move charge from anions to cations, so they compare only between sites with like neighbours, and to about 0.03 electron. In our tests an imbalance of under 0.2 electron followed the gradient poorly.", "At La, Cu, O and Te, a coarser mesh of k-points may change the gradient by up to a quarter, or by 0.04 × 10²¹ V/m² where it is small.", "Where the asymmetry is near 1, Vzz's sign and axis say little."]}, "run_times": {"this_property": ["r²SCAN+rVV10 single point with electric field gradients (11 atoms, 1,024 k-points, 800 eV cutoff): 39 s on 16 vCPUs (AMD EPYC).", "r²SCAN+rVV10 single point with electric field gradients (11 atoms, 484 k-points, 800 eV cutoff): 87 s on 4 vCPUs (AMD EPYC).", "r²SCAN+rVV10 single point (11 atoms, 484 k-points): 38 s on 4 vCPUs (AMD EPYC).", "Together these used 19 vCPU-minutes."]}}